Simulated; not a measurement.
{"step": "CH3OH* → CH3O* + H*", "covered_by": "(Cp)*, 4 in the cell, or 2.4 a nm²", "abbreviations": {"Cp": "cyclopentadienyl, C5H5"}, "face": "Mo(321)", "about": "Part of a network of reactions for the thermal atomic layer deposition of Mo on itself. The slab was cut from the crystal at rev-vdW-DF2's lattice (a = 3.149 Å), and is 8.2 Å thick, with its lowest 45% of atoms held. It has narrow (110) terraces, between close-packed steps. In rev-vdW-DF2's tests of this slab with Cl, CO and an adatom, a finer k-mesh than the energies' moved an energy of adsorption by up to 0.02 eV (0.9%), a wider cell (where the site was the same) by 0.010 eV (0.5%), and more held layers by 0.007 eV (0.4%), where the percentages are of those energies' mean size.", "method": "Plane-wave PAW DFT in our DFT code. rev-vdW-DF2 made the structures and vibrations, from starts that learned potentials proposed, and r²SCAN+rVV10, optB88-vdW and RPBE are single points on those structures. optB88-vdW is close kin to rev-vdW-DF2, so their agreement shows little. RPBE has no dispersion, so it binds large fragments too weakly, to the slab and to each other. A star marks what is adsorbed. Energies are electronic, with no zero-point energy unless they say so. PET-MAD ran with D3 dispersion. The slab is Mo99, with its lowest 45 atoms held, in a cell of 1.67 nm² by 25 Å, with a dipole correction. Its k-mesh is 2×2 shifted for structures and 2×2 shifted for energies, which are extrapolated from a Gaussian smearing of 0.2 eV. Each energy had a search for lower electronic states. rev-vdW-DF2's also tested for a magnet, and the other methods have spin only where it found one. In a bond or a structure the slab's atoms are marked (s) and the layer's (l), and z is from the slab's highest atom under the layer alone. Atoms count as bonded within 1.22 times the sum of their covalent radii plus 0.1 Å, and hollows of different stacking aren't told apart. Wavenumbers are with the slab held still, so by the reduced mass the stretch of a bond to one of its atoms is too low, by up to about half where that atom is much the lighter. The layer is held still too, so the stretch of a heavy atom's bond to one of its light atoms can be several times too low. The layer's copies are spectators, and whatever the equation names is added to them. Every structure has that same count, which stay whole on the slab but are arranged anew, and its energy is taken against the layer alone, as its own search arranged it, which needn't be the lowest way. What is added can squeeze the spectators into the rest of a small cell, which can cost more than on a wide face at this coverage. Only a metal atom that is added, bare or in a complex, may bond to spectators, and not if one of its ligands is their like. Any other bond to one counts as another species, and so as another step. Whether such a layer would form, or last at a process's temperature, isn't tested here. Each reactant and product is at its lowest found, in a cell of its own with the whole layer.", "the_layer_alone_in_rev-vdW-DF2": {"copies_by_their_bonds": {"C to 1 Mo; C to 2 Mo (×4)": 2, "C to 1 Mo (×4); C to 2 Mo": 2}}, "search": "The learned potential PET-MAD began 18 scans and 40 guesses with the bonds half made, tried tops in 64 further arrangements of the spectators, and refined the lowest. DFT tried 3 of its lowest paths, and a lower one may exist. Moves between sites, of the spectators too, are taken to be faster than the step.", "known_errors": ["Against 15 barriers of small molecules on Ru, Rh, Ir and NiAl, derived from measurements (three are those of functionals that match molecular beams, one of them RPBE), the mean absolute error was 0.41 eV (46% of the mean size) in rev-vdW-DF2, 0.50 (55%) in r²SCAN+rVV10, 0.35 (39%) in optB88-vdW and 0.16 (18%) in RPBE. On average rev-vdW-DF2 put the 7 from the gas 0.56 eV (77%) too low, the 5 splittings on the surface 0.29 eV (31%) too low and the 3 recombinations 0.28 eV (22%) too high. In rev-vdW-DF2, 29 differences between them of over 0.2 eV (0.87 on average) were 58% off, and 86% had the right sign. So rev-vdW-DF2 missed our pass mark (0.2 eV and 25%, with differences under 50% off and 85% right in sign). RPBE met it. Trends between faces are barely tested. No measured case had a halogen, a precursor or a large ligand, or was on Mo or a silicide.", "That check is of clean faces. Among spectators only two values were checked, water's binding among O on Ru and CO's barrier to burning among O on Rh (with 0.44 of a layer, against the measured 0.5), and the mean absolute error was 0.18 eV (20% of the mean size) in rev-vdW-DF2, 0.33 (37%) in r²SCAN+rVV10, 0.18 (21%) in optB88-vdW and 0.27 (30%) in RPBE. These are too few for a pass.", "A lower arrangement may exist. A fragment that is no step's reactant has seldom had such a start.", "Of 161 random states and tops on covered faces, a search twice as long from another seed found one lower by over 0.1 eV for 29 (18%), by 1.12 eV at most, and only a higher one for 25. It found one for 1 of the 2 that had none.", "In 14 random cases with no spin in the narrower cells, VASP's r²SCAN+rVV10 gave the saddles' heights over their two ends within 0.008 eV of this program's on average (1.0% of their mean size), and 0.04 eV at worst."], "outcome": "The top is a saddle that was converged on DFT's forces, with a negative curvature along its mode. DFT relaxations from its two sides gave the structures before and after it. Those could stop at 0.05 eV/Å, so either may be a shelf and no true minimum.", "top_above_the_reactants_eV": {"covered": {"rev-vdW-DF2": 0.24, "r²SCAN+rVV10": 0.28, "optB88-vdW": 0.27, "RPBE": 0.41, "range": "0.17 eV, 57% of their mean size (0.04 eV without RPBE)"}, "clean": {"rev-vdW-DF2": 0.3, "r²SCAN+rVV10": 0.37, "optB88-vdW": 0.32, "RPBE": 0.43}}, "top_above_the_free_molecule_eV": {"covered": {"rev-vdW-DF2": -0.39, "r²SCAN+rVV10": -0.48, "optB88-vdW": -0.41, "RPBE": 0.57, "range": "1.05 eV, 227% of their mean size (0.09 eV without RPBE)", "signs": "differ, but only by RPBE's"}, "clean": {"rev-vdW-DF2": -0.74, "r²SCAN+rVV10": -0.83, "optB88-vdW": -0.73, "RPBE": -0.03}}, "top_above_the_products_eV": {"covered": {"rev-vdW-DF2": 1.93, "r²SCAN+rVV10": 2.12, "optB88-vdW": 1.98, "RPBE": 1.9, "range": "0.22 eV, 11% of their mean size (0.19 eV without RPBE)"}, "clean": {"rev-vdW-DF2": 2.03, "r²SCAN+rVV10": 2.23, "optB88-vdW": 2.09, "RPBE": 2.12}}, "reaction_energy_eV": {"covered": {"rev-vdW-DF2": -1.69, "r²SCAN+rVV10": -1.84, "optB88-vdW": -1.71, "RPBE": -1.49, "range": "0.35 eV, 21% of their mean size (0.15 eV without RPBE)", "signs": "agree"}, "clean": {"rev-vdW-DF2": -1.73, "r²SCAN+rVV10": -1.87, "optB88-vdW": -1.78, "RPBE": -1.7}}, "rise_of_the_top_from_the_clean_face_eV": {"rev-vdW-DF2": 0.35, "r²SCAN+rVV10": 0.35, "optB88-vdW": 0.32, "RPBE": 0.59, "range": "0.27 eV, 67% of their mean size (0.03 eV without RPBE)", "signs": "agree"}, "rates": {"about": "By transition-state theory, at kT/h over the highest in free energy of the top and the two sides, with no tunnelling, diffusion or count of equivalent paths. Where two fragments meet, a constant is per site, and is to be multiplied by both coverages. The adsorbate's atoms vibrate harmonically on a rigid slab, with imaginary modes and those under 50 cm⁻¹ raised to that, which understates the entropy of what is loosely bound. They leave out the layer's own vibrations and the entropy of its arrangements.", "°C": [200, 300, 400], "forward": {"rev-vdW-DF2_zero_point_change_to_the_top_eV": -0.19, "rev-vdW-DF2_prefactor_over_the_top_at_300_°C_per_s": "4.6e+12", "log10_rate_constant_per_s": {"rev-vdW-DF2": [12.0, 12.2, 12.3], "r²SCAN+rVV10": [11.6, 11.9, 12.1], "optB88-vdW": [11.7, 11.9, 12.1], "RPBE": [10.2, 10.7, 11.1], "range": [1.8, 1.5, 1.2], "range_without_RPBE": [0.4, 0.3, 0.2]}}, "backward": {"rev-vdW-DF2_zero_point_change_to_the_top_eV": -0.1, "rev-vdW-DF2_prefactor_over_the_top_at_300_°C_per_s": "2.6e+13", "log10_rate_constant_per_s": {"rev-vdW-DF2": [-6.2, -2.7, -0.2], "r²SCAN+rVV10": [-8.2, -4.3, -1.6], "optB88-vdW": [-6.7, -3.1, -0.5], "RPBE": [-5.8, -2.4, 0.1], "range": [2.4, 1.9, 1.7], "range_without_RPBE": [2.0, 1.6, 1.4]}}, "from_the_gas": {"about": "Of an ideal gas that is trapped at every collision, and then either leaves or takes this step, on 15 sites a nm². It assumes a free way to where the path begins, which may be a ready hole in the layer, so the real chance may be orders of magnitude lower.", "collisions_per_site_and_s_at_10_Pa": [14000.0, 13000.0, 12000.0], "log10_chance_per_collision_if_the_way_in_is_free": {"rev-vdW-DF2": [0.0, -0.1, -0.2], "r²SCAN+rVV10": [0.0, 0.0, 0.0], "optB88-vdW": [0.0, 0.0, -0.1], "RPBE": [-8.5, -7.6, -6.9], "range": [8.5, 7.6, 6.9], "range_without_RPBE": [0.0, 0.1, 0.2]}}}, "in_rev-vdW-DF2": {"apart": {"CH3OH*": "O to 1 Mo", "CH3O*": "O to 2 Mo", "H*": "H to 3 Mo"}, "along_the_path": {"before": {"eV_against_the_top_on_the_structures_mesh": -0.24, "parting_O5–H6_Å": 1.01, "bonded": "O to 1 Mo"}, "top": {"eV_against_the_top_on_the_structures_mesh": 0.0, "parting_O5–H6_Å": 1.29, "bonded": "O to 2 Mo"}, "after": {"eV_against_the_top_on_the_structures_mesh": -1.91, "parting_O5–H6_Å": 3.31, "bonded": "O to 2 Mo; H to 3 Mo"}}, "at_the_top": {"bonds_to_the_slab_Å": {"O5–Mo(s)": [2.27, 2.4]}, "own_bonds_Å": {"C1–H2": 1.1, "C1–H3": 1.1, "C1–H4": 1.1, "C1–O5": 1.44}, "bader_charge_e": -0.45, "bader_charges_e": {"C1": 0.45, "H2": 0.02, "H3": 0.01, "H4": 0.01, "O5": -1.09, "H6": 0.15}, "work_function_eV": {"the_layer_alone": 3.46, "with_it": 3.32}, "wavenumbers_cm-1": "1349i 118 143 186 233 246 253 432 930 1038 1119 1145 1393 1432 1441 2915 2985 2990", "to_the_nearest_spectators_Å": ["H3–H(l) 2.26", "H2–H(l) 2.32", "C1–H(l) 2.60"], "structure_Å": "C1 0.00 0.00 2.46; H2 0.62 0.86 2.75; H3 0.28 -0.87 3.08; H4 -1.06 0.24 2.64; O5 0.20 -0.30 1.07; H6 -0.26 0.59 0.25; Mo(s) -0.33 -2.24 -0.24; Mo(s) 2.02 -0.84 -0.18; H(l) -0.62 -2.68 2.07; H(l) 1.60 2.46 1.38; H(l) 2.57 -0.37 2.45"}}, "notes": ["Some of the clean face's values are from a cell of another width.", "In RPBE the reactant lies above the free molecule at this structure, so barriers and rates from that state mean little there."], "doubts": ["The barrier to getting through the layer from the gas has no estimate here, and may be what limits this step."], "run_times": ["a search for a fragment's layers with the learned potential PET-MAD (189 atoms): 6,942 s on 16 vCPUs (AMD EPYC).", "anneals by molecular dynamics, and relaxations with a learned potential, and not DFT (139 atoms): 116 s on one shared H100.", "relaxations with a learned potential, and not DFT (139 atoms): 2 s on one shared H100.", "rev-vdW-DF2 relaxation of a slab in our DFT code, 4 runs (139 atoms): 289 to 945 s each on 16 vCPUs (AMD EPYC).", "rev-vdW-DF2 single point on a slab in our DFT code, with a search for lower electronic states, 4 runs (139 to 145 atoms): 64 to 768 s each on 16 vCPUs (AMD EPYC, Intel Xeon).", "a search for a fragment's poses with the learned potential PET-MAD (105 atoms): 168 s on 16 vCPUs (Intel Xeon).", "a search for a step's saddles with the learned potential PET-MAD, 2 runs (105 to 145 atoms): 859 to 1,216 s each on 16 vCPUs (AMD EPYC).", "a search for a fragment's poses among spectators with the learned potential PET-MAD (145 atoms): 667 s on 16 vCPUs (Intel Xeon).", "rev-vdW-DF2 search for a saddle and its ends in our DFT code, with the learned potential PET-MAD choosing the steps (145 atoms): 2,970 s on 16 vCPUs (Intel Xeon).", "r²SCAN+rVV10 single point on a slab in our DFT code, with a search for lower electronic states, 2 runs (139 to 145 atoms): 248 to 346 s each on 16 vCPUs (AMD EPYC).", "optB88-vdW single point on a slab in our DFT code, with a search for lower electronic states, 2 runs (139 to 145 atoms): 80 to 95 s each on 16 vCPUs (Intel Xeon).", "RPBE single point on a slab in our DFT code, with a search for lower electronic states, 2 runs (139 to 145 atoms): 71 to 87 s each on 16 vCPUs (AMD EPYC, Intel Xeon).", "rev-vdW-DF2 force constants of an adsorbate by finite differences in our DFT code (145 atoms): 1,783 s on 16 vCPUs (Intel Xeon)."]}